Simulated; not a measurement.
{"formula": "Fe6O5F7", "space_group": "P1", "property": "Bader charges", "method": {"name": "r²SCAN+U (U = 2.5 eV on Fe), with Bader's analysis of the density", "program": "our DFT code", "known_error": "In our tests on over 100 crystals, our DFT code's and VASP's mean charges of an element differed by 0.01 e in the median, and by about 0.3 e at most, in perchlorates, where our DFT code's match a calculation with all the electrons."}, "notes": ["Sites are numbered by element in the order of the structure's list, and are given only where an element's atoms differ by 0.05 e or more.", "A Bader charge is not an oxidation state: in a salt it's usually smaller, and in an alloy it also counts how the atoms share the space.", "Our own script averages the atoms' charges, and gives any maximum of the density on a bond between two like atoms of a non-metal or metalloid to those atoms.", "The remaining notes are on the crystal's structure and ground state.", "In our tests on five chlorides and bromides, the gap in r²SCAN with a U was up to 1.5 eV too narrow. We have tested no fluoride, whose gap may be several eV too narrow.", "r²SCAN+U can choose the wrong magnetic order, or give one to a crystal that really has none."], "caution": "The crystal's structure or ground state is in some doubt; see the notes after the results.", "structure": {"cell": {"a": 4.692, "b": 5.606, "c": 7.664, "alpha": 85.51, "beta": 88.04, "gamma": 87.7}, "sites": [["Fe", "1a", 0, 0, 0], ["Fe", "1a", 0.0014, 0.3732, 0.6773], ["Fe", "1a", 0.4368, 0.5308, 0.9985], ["Fe", "1a", 0.4643, 0.8444, 0.6688], ["Fe", "1a", 0.5033, 0.1848, 0.3335], ["Fe", "1a", 0.9446, 0.7153, 0.3359], ["O", "1a", 0.1757, 0.0611, 0.7697], ["O", "1a", 0.1783, 0.7221, 0.1124], ["O", "1a", 0.2773, 0.5596, 0.7727], ["O", "1a", 0.7756, 0.6511, 0.5669], ["O", "1a", 0.7871, 0.9971, 0.2237], ["F", "1a", 0.1764, 0.3865, 0.431], ["F", "1a", 0.2736, 0.8816, 0.44], ["F", "1a", 0.273, 0.2294, 0.0945], ["F", "1a", 0.6781, 0.5029, 0.221], ["F", "1a", 0.6768, 0.8147, 0.9023], ["F", "1a", 0.6815, 0.1517, 0.5843], ["F", "1a", 0.7728, 0.3242, 0.9091]], "relaxed_in": "r²SCAN+U (U = 2.5 eV on Fe)", "starting_structure": "a calculated one from the Materials Project"}, "values": {"mean_charges_e": {"Fe": 1.93, "O": -1.21, "F": -0.79}, "charges_of_unlike_sites_e": {"Fe1": 1.99, "Fe2": 2.0, "Fe3": 2.0, "Fe4": 2.0, "Fe5": 1.58, "Fe6": 1.98}, "mean_basin_volumes_Å3": {"Fe": 8.0, "O": 13.3, "F": 12.3}}, "ground_state": {"method": "r²SCAN+U", "program": "our DFT code", "energy_above_hull_meV_per_atom": 43, "magnetic_order": "ferrimagnetic"}, "notes_on_the_results": {"notes": ["The remaining notes are on the crystal's structure and ground state.", "Another structure of this formula, one from the Materials Project in space group C2, lies 10 meV per atom below the crystal."]}, "run_times": {"this_property": ["Our DFT code, r²SCAN+U single point with Bader charges (18 atoms, 192 k-points, spin-polarised): 93 s on 16 vCPUs (AMD EPYC)."]}}